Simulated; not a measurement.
{"formula": "NH4NaPO3F·H2O", "space_group": "Pc", "property": "electric field gradients and quadrupole couplings", "method": {"name": "r²SCAN+rVV10", "program": "dft", "known_error": "In our tests on 74 crystals, 83 quadrupole couplings of various elements lay typically 10% from the measured ones, and within 25% four times in five, though small ones can be far off."}, "notes": ["The gradients are for atoms at rest. Vzz is the tensor's principal value of largest size. A coupling is the size of eQVzz/h, for the isotope's tabulated quadrupole moment Q (Stone, IAEA, INDC(NDS)-0833, 2021). A site's number counts its element's sites in the structure's order.", "Our tests had no ²H, and no ¹⁴N in a molecule. Where water or a CH₃, NH₃ or NH₄ group turns, a measured coupling is an average, and can be far smaller.", "The remaining notes are on the crystal's structure and ground state.", "The gap in r²SCAN+rVV10 is typically 20 to 30% too narrow, by our tests."], "caution": "Some of these results are doubtful; see the notes after them.", "values": {"sites": {"Na": {"Vzz_1e21_V_per_m2": -0.84, "asymmetry": 0.57, "Vzz_axis": "towards a neighbouring O", "isotope": "23Na", "quadrupole_coupling_size_MHz": 2.12, "highest_NQR_line_MHz": 1.12}, "P": {"Vzz_1e21_V_per_m2": 8.87, "asymmetry": 0.07}, "O1": {"Vzz_1e21_V_per_m2": 7.96, "asymmetry": 0.04, "isotope": "17O", "quadrupole_coupling_size_MHz": 4.93, "highest_NQR_line_MHz": 1.48}, "O2": {"Vzz_1e21_V_per_m2": -13.6, "asymmetry": 0.84, "isotope": "17O", "quadrupole_coupling_size_MHz": 8.4, "highest_NQR_line_MHz": 2.28}, "O3": {"Vzz_1e21_V_per_m2": 7.82, "asymmetry": 0.24, "isotope": "17O", "quadrupole_coupling_size_MHz": 4.84, "highest_NQR_line_MHz": 1.44}, "O4": {"Vzz_1e21_V_per_m2": 8.04, "asymmetry": 0.24, "isotope": "17O", "quadrupole_coupling_size_MHz": 4.97, "highest_NQR_line_MHz": 1.47}, "N": {"Vzz_1e21_V_per_m2": 0.44, "asymmetry": 0.7, "isotope": "14N", "quadrupole_coupling_size_MHz": 0.218, "highest_NQR_line_MHz": 0.202}, "H1": {"Vzz_1e21_V_per_m2": 2.87, "asymmetry": 0.01, "isotope": "2H", "quadrupole_coupling_size_MHz": 0.198, "highest_NQR_line_MHz": 0.149}, "H2": {"Vzz_1e21_V_per_m2": 2.67, "asymmetry": 0.02, "isotope": "2H", "quadrupole_coupling_size_MHz": 0.184, "highest_NQR_line_MHz": 0.139}, "H3": {"Vzz_1e21_V_per_m2": 3.5, "asymmetry": 0.12, "isotope": "2H", "quadrupole_coupling_size_MHz": 0.242, "highest_NQR_line_MHz": 0.189}, "H4": {"Vzz_1e21_V_per_m2": 3.77, "asymmetry": 0.11, "isotope": "2H", "quadrupole_coupling_size_MHz": 0.26, "highest_NQR_line_MHz": 0.203}, "H5": {"Vzz_1e21_V_per_m2": 2.53, "asymmetry": 0.01, "isotope": "2H", "quadrupole_coupling_size_MHz": 0.175, "highest_NQR_line_MHz": 0.132}, "H6": {"Vzz_1e21_V_per_m2": 2.58, "asymmetry": 0.02, "isotope": "2H", "quadrupole_coupling_size_MHz": 0.178, "highest_NQR_line_MHz": 0.135}, "F": {"Vzz_1e21_V_per_m2": 16.1, "asymmetry": 0.06}}}, "structure": {"cell": {"a": 4.842, "b": 8.878, "c": 7.623, "beta": 128.04}, "sites": [["Na", "2a", 0, 0.0394, 0], ["P", "2a", 0.3959, 0.2195, 0.5108], ["O", "2a", 0.067, 0.1735, 0.2853], ["O", "2a", 0.3378, 0.2222, 0.9889], ["O", "2a", 0.4387, 0.3883, 0.5517], ["O", "2a", 0.471, 0.128, 0.7024], ["N", "2a", 0.8935, 0.4476, 0.0109], ["H", "2a", -0.0213, 0.3527, 0.1092], ["H", "2a", 0.1039, 0.494, 0.5415], ["H", "2a", 0.3513, 0.1976, 0.8692], ["H", "2a", 0.5797, 0.2092, 0.1217], ["H", "2a", 0.7329, 0.4155, 0.8447], ["H", "2a", 0.7461, 0.4863, 0.5376], ["F", "2a", 0.7088, 0.1771, 0.5]], "relaxed_in": "r²SCAN+rVV10", "starting_structure": "a measured one from the Crystallography Open Database"}, "ground_state": {"method": "r²SCAN+rVV10", "program": "dft", "energy_above_hull_meV_per_atom": 18, "magnetic_order": "none"}, "notes_on_the_results": {"notes": ["Where the asymmetry is near 1, Vzz's sign and axis say little."]}, "run_times": {"this_property": ["r²SCAN+rVV10 single point with electric field gradients (28 atoms, 144 k-points): 13 s on 16 vCPUs (AMD EPYC)."]}}